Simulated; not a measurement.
{"formula": "SrAu2Sn2", "space_group": "P4/nmm", "property": "orbital make-up of the electronic states", "method": {"name": "r²SCAN, with Löwdin's projections of the states", "program": "our DFT code", "known_error": "In our tests on 61 crystals, our DFT code and VASP agreed within 0.05 eV on a centre and 1 point on a share nine times in ten, but another choice of orbitals often changes a share by 10 to 60% of itself, and typically moves a centre by 0.1 eV, or by 0.3 for an early metal's d and 0.7 for a metal's p."}, "notes": ["Our DFT code projects the states on free atoms' orbitals, made orthogonal by Löwdin's method, and our own script averages over energy, so counts and shares are approximate.", "A shell's centre is the mean energy of the middle 80% of its filled states, over all its element's atoms, and its marks are the means around their 10% and 90% points. Its count includes its share of the bonds, so a formally empty shell has one too.", "Energies are from the Fermi level, and states are counted down to −12 eV, or −17 for Sn 5s and Sn 5p. A shell may have gaps between its marks, so its centre is a mean and needn't be a level. Weight in a distant band can pull a mark far out, and the centre too.", "Densities of states are of both spins, and are converged to about 5%, except beside narrow peaks and in dips. Those at the Fermi level are averaged over about 0.1 eV, so beside a steep edge they take in its tail.", "The rest of the states lies in shells that aren't named, such as most elements' outer s, or in no orbital, as between the atoms. Most metals' empty p shells aren't projected on, so their neighbours' counts and shares take in part of that weight.", "The empty d shell of Sr is projected on for the shares, and not for the counts.", "The d shell of Sr is wide enough to take in part of the neighbours' states, so its weight at the Fermi level can be too high.", "These states are calculated without spin–orbit coupling, which would split Au 5d and Sn 5p."], "structure": {"origin_choice": 2, "cell": {"a": 4.723, "c": 11.295}, "sites": [["Sr", "2c", 0.25, 0.25, 0.2379], ["Au", "2a", 0.75, 0.25, 0], ["Au", "2c", 0.25, 0.25, 0.6355], ["Sn", "2b", 0.75, 0.25, 0.5], ["Sn", "2c", 0.25, 0.25, 0.8729]], "relaxed_in": "r²SCAN", "starting_structure": "a calculated one from the Materials Project"}, "values": {"filled_shells": {"Au 5d": {"electrons_per_atom": 9.7, "centre_eV": -4.98, "lower_mark_eV": -6.0, "upper_mark_eV": -3.6}, "Sn 5s": {"electrons_per_atom": 1.6, "centre_eV": -7.4, "lower_mark_eV": -9.7, "upper_mark_eV": -2.1}, "Sn 5p": {"electrons_per_atom": 3.1, "centre_eV": -3.03, "lower_mark_eV": -6.4, "upper_mark_eV": -0.5}}, "states_at_the_fermi_level_per_eV_per_atom": 0.36, "mean_states_per_eV_per_atom_in_ranges_from_the_fermi_level": {"−1.5 to 0 eV": 0.44, "−0.3 to 0 eV": 0.41, "0 to 0.3 eV": 0.35, "0 to 1.5 eV": 0.3}, "shares_at_the_fermi_level_percent": {"Sn 5p": 51, "Sr 4d": 18, "Au 5d": 11, "Sn 5s": 8, "the rest": 12}, "states_at_the_fermi_level_per_eV_per_atom_of_its_element": {"Sr 4d": 0.33, "Au 5d": 0.097, "Sn 5s": 0.07, "Sn 5p": 0.46}}, "ground_state": {"method": "r²SCAN", "program": "our DFT code", "energy_above_hull_meV_per_atom": 0, "magnetic_order": "none"}, "notes_on_the_results": {"notes": ["Within 1.5 eV of the Fermi level the density of states, per eV and atom and averaged over about 0.1 eV, is highest (0.53) at −1.10 eV. Within 1.5 eV of the Fermi level it is lowest (0.20) at +1.10 eV."]}, "run_times": {"this_property": ["Our DFT code, r²SCAN single point with density of states, 2 runs (10 atoms, 256 k-points, 1,176-point k-mesh for the density of states): 14 to 23 s each on 16 vCPUs (AMD EPYC).", "Of these, the runs added for the analysis of the shells (methods run: r²SCAN) used 6.1 vCPU-minutes.", "Of these, the runs added for the analysis of the Fermi level (methods run: r²SCAN) used 3.7 vCPU-minutes.", "A calculation may also rest on runs that weren't added for it."]}}